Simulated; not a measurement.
{"formula": "Mg2Si", "space_group": "Fm-3m", "property": "a calculation that gave no result", "of": "the cohesive energy", "method": {"name": "diffusion Monte Carlo on cohesion, starting from the crystal as relaxed in r²SCAN", "program": "Quantum ESPRESSO 7.5", "in_general": "Fixed-node diffusion Monte Carlo on LDA's orbitals with ccECP pseudopotentials, extrapolated from two supercells and two time steps, without vibrations or spin–orbit coupling. In our tests this set-up missed twelve simple crystals' measurements without zero-point energy (Goldzak et al., 2022) by 0.05 eV per atom on average and 0.12 at most. r²SCAN's average was 0.06. This set-up missed some compounds of Ti or later groups' metals by up to 0.8. Quantum ESPRESSO gives the crystal's orbitals and size corrections, and QMCPACK its energy. The free atoms are QMCPACK's on PySCF's orbitals, or PySCF's alone for H, Li, Be, Na and Mg. Our own scripts extrapolate the energies."}, "notes": ["Its times may leave out other runs that it had begun."], "structure": {"cell": {"a": 6.338}, "sites": [["Mg", "8c", 0.25, 0.25, 0.25], ["Si", "4a", 0, 0, 0]], "relaxed_in": "r²SCAN", "starting_structure": "a measured one from the Crystallography Open Database"}, "notes_on_the_results": {"notes": ["The calculation failed on Mg₂Si in Fm-3m. It has almost no gap in LDA, whose orbitals this tool takes, and the tool is set up only for a clear one."]}, "run_times": {"this_calculation": ["Quantum ESPRESSO, LDA ground states without and with the KZK finite-size correction (3 atoms, 6×6×6 k-mesh, 100 Ry cutoff): 7 s on 16 vCPUs (AMD EPYC)."]}}